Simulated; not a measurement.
{"formula": "Zn3Al", "space_group": "P4/mmm", "property": "optical response and colour of a metal", "method": {"name": "r²SCAN", "program": "dft", "known_error": "In our tests on 21 metals, its reflectance near 633 nm missed the measured one by 4 percentage points in the median, but by 19 to 28 in copper, TiN and AuAl₂, and in an earlier test by 38 in VN."}, "notes": ["The spectrum is that of independent particles, without local fields or spin–orbit coupling. The free electrons' damping isn't calculated, but taken as 0.1 eV. The transitions between bands are smeared by 0.1 eV, and their lifetimes, which would smooth peaks and dips, are left out.", "A reflectance is a flat surface's at normal incidence, and the colour is that of its mirror reflection in daylight. They and ε are means over polarisations. The film is free-standing and has that mean ε, and the sunlight is AM1.5G. The sphere is far smaller than the wavelength, and a value for a range is a mean over photon energy. The dip is the lowest clear local minimum from 390 to 750 nm, and its place is only rough.", "The lowest plasmon is taken as the first energy at which ε₁ rises through zero with an ε₂ under 2, or under 5 if that zero is sharp. The strongest peak of energy loss can lie far higher. Over 8 eV ε₁ often grazes zero, so the plasmon can be many eV wide, and another zero could have counted. Its energy hasn't been tested against measurement."], "values": {"unscreened_plasma_energy_of_free_electrons_eV": 11.45, "least_unscreened_plasma_energy_over_polarisations_eV": 11.12, "polarisation_of_plasmon_and_onset": "none, as they are those of the mean ε", "lowest_plasmon_eV": 13.41, "interband_onset_eV": null, "reflectance_percent": {"450 nm": 81, "550 nm": 75, "633 nm": 86, "650 nm": 89}, "permittivity_at_633_nm": {"ε1": -25, "ε2": 11}, "dip_in_reflectance": {"wavelength_nm": 560, "reflectance_percent": 75}, "interband_ε2": {"0.5 eV": 88, "0.75 eV": 24, "1 eV": 18, "1.25 eV": 13, "1.5 eV": 7.8, "2 eV": 11, "3 eV": 11, "5 eV": 1.5}, "plasmonic_quality_−ε1/ε2_at_633_nm": 2.3, "colour_CIELAB": {"L*": 91, "a*": 4, "b*": -2, "C*": 5}, "sunlight_absorbed_by_an_opaque_piece_percent": 11, "daylight_through_a_10_nm_film_percent": 16, "width_of_hyperbolic_range_eV": 0.0, "absorption_of_a_small_sphere_in_water_um2_per_um3": {"400 to 700 nm": 6.2, "700 to 1350 nm": 0.48}, "mean_interband_ε2_from_800_to_2500_nm": 23}, "structure": {"cell": {"a": 2.76, "c": 7.792}, "sites": [["Zn", "1a", 0, 0, 0], ["Zn", "2h", 0.5, 0.5, 0.2443], ["Al", "1b", 0, 0, 0.5]], "relaxed_in": "r²SCAN", "starting_structure": "a calculated one from the Alexandria database"}, "ground_state": {"method": "r²SCAN", "program": "dft", "energy_above_hull_meV_per_atom": 36, "magnetic_order": "none"}, "notes_on_the_results": {"notes": ["The free electrons' plasma energy is 11.45 eV (11.6 across c and 11.1 along c). With the transitions between bands, the lowest plasmon lies at 13.41 eV, where the mean ε₁ rises through zero and ε₂, with the free electrons' part, is 0.59.", "Up to 8 eV, the mean ε₂ of the transitions between bands has a local peak of 20 at 2.4 eV. It is already over 1 at 0.3 eV, the lowest energy that is looked at, so no onset is given. A clear window, in which it stays under 1 just above the plasmon, is looked for only where the plasmon lies under 5 eV.", "At 633 nm, depending on the polarisation, it reflects 84% across c and 91% along c, a contrast of 7 points.", "The absorption of a small sphere of it in water has no strong, clear peak between 0.5 and 5 eV, but rises to 45 μm² per μm³ by 5 eV. The sphere's plasmon needs ε₁ near −3.5 and a small ε₂."]}, "run_times": {"this_property": ["r²SCAN single point with independent-particle optics (4 atoms, 968 k-points, 484-point k-mesh for the optics, 40 bands, k·p interpolation between the k-points): 18 s on 4 vCPUs (AMD EPYC)."]}}